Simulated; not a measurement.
{"formula": "TlAgMg2F6", "space_group": "Fm-3m", "property": "band gap", "method": {"name": "HSE06, without phonons or spin–orbit coupling, but for the values that name the coupling", "program": "dft", "known_error": "In our tests on 80 compounds of Cu or Ag, HSE06 missed the measured gap by 0.35 eV on average, and was usually too narrow."}, "notes": ["The change that spin–orbit coupling makes to the gap is from HSE06 made self-consistent with it.", "In our tests on five halides of Tl or Pb, HSE06's gap with the coupling was 0.4 to 1.0 eV narrower than the measured one."], "values": {"band_gap_eV": 4.0, "gap_type": "indirect", "valence_top_at": "X", "conduction_bottom_at": "Γ", "least_direct_gap_eV": 5.13, "least_direct_gap_at": "L", "band_gap_with_spin_orbit_eV": 4.0, "least_direct_gap_with_spin_orbit_eV": 5.08}, "structure": {"cell": {"a": 7.997}, "sites": [["Tl", "4a", 0, 0, 0], ["Ag", "4b", 0.5, 0.5, 0.5], ["Mg", "8c", 0.25, 0.25, 0.25], ["F", "24d", 0, 0.25, 0.25]], "relaxed_in": "r²SCAN", "starting_structure": "a calculated one, made by putting other elements into a structure from the Materials Project or the Crystallography Open Database and relaxing it with the learned potential PET-OMat"}, "ground_state": {"method": "r²SCAN", "program": "dft", "energy_above_hull_meV_per_atom": 19, "band_gap_eV": 3.11, "band_gap_with_spin_orbit_eV": 3.1, "magnetic_order": "none"}, "run_times": {"this_property": ["HSE06 single point (10 atoms, 4×4×4 k-mesh): 7 s on 16 vCPUs (Intel Xeon).", "HSE06 single point with band energies (10 atoms, 3×3×3 k-mesh, bands at 2 k-points): 9 s on 16 vCPUs (Intel Xeon).", "HSE06+SOC single point with band energies (10 atoms, 3×3×3 k-mesh, bands at 2 k-points): 36 s on 16 vCPUs (Intel Xeon).", "Together these used 14 vCPU-minutes."]}}